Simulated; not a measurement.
{"formula": "Ca2LaGeN", "space_group": "P4/mmm", "property": "optical response and colour of a metal", "method": {"name": "r²SCAN", "program": "dft", "known_error": "In our tests on 21 metals, its reflectance near 633 nm missed the measured one by 4 percentage points in the median, but by 19 to 28 in copper, TiN and AuAl₂, and in an earlier test by 38 in VN."}, "notes": ["The spectrum is that of independent particles, without local fields or spin–orbit coupling. The free electrons' damping isn't calculated, but taken as 0.1 eV. The transitions between bands are smeared by 0.1 eV, and their lifetimes, which would smooth peaks and dips, are left out.", "A reflectance is a flat surface's at normal incidence, and the colour is that of its mirror reflection in daylight. They and ε are means over polarisations. The film is free-standing and has that mean ε, and the sunlight is AM1.5G. The sphere is far smaller than the wavelength, and a value for a range is a mean over photon energy.", "r²SCAN misplaces the f levels of La, so the transitions from or to them are unreliable."], "caution": "Some of these results are doubtful; see the notes after them.", "structure": {"cell": {"a": 4.802, "c": 5.012}, "sites": [["Ca", "2e", 0, 0.5, 0.5], ["La", "1a", 0, 0, 0], ["Ge", "1c", 0.5, 0.5, 0], ["N", "1b", 0, 0, 0.5]], "relaxed_in": "r²SCAN", "starting_structure": "a calculated one from the Alexandria database"}, "values": {"unscreened_plasma_energy_of_free_electrons_eV": null, "polarisation_of_plasmon_and_onset": "none, as they are those of the mean ε", "lowest_plasmon_eV": null, "interband_onset_eV": null, "reflectance_percent": {"450 nm": 39, "550 nm": 36, "633 nm": 35, "650 nm": 35}, "permittivity_at_633_nm": {"ε1": 10, "ε2": 8.3}, "interband_ε2": {"0.5 eV": 11, "0.75 eV": 9.7, "1 eV": 8.4, "1.25 eV": 8.0, "1.5 eV": 7.8, "2 eV": 8.4, "3 eV": 13, "5 eV": 6.9}, "colour_CIELAB": {"L*": 66, "a*": 0, "b*": -4, "C*": 4}, "sunlight_absorbed_by_an_opaque_piece_percent": 63, "daylight_through_a_10_nm_film_percent": 40, "width_of_hyperbolic_range_eV": 0.0, "absorption_of_a_small_sphere_in_water_um2_per_um3": {"400 to 700 nm": 10, "700 to 1350 nm": 4.5}, "mean_interband_ε2_from_800_to_2500_nm": 8.9}, "ground_state": {"method": "r²SCAN", "program": "dft", "energy_above_hull_meV_per_atom": 0, "magnetic_order": "none"}, "notes_on_the_results": {"notes": ["In this method it is a semimetal, whose few free carriers depend on how the Fermi level is smeared. Their plasma energy comes out about 0.8 eV (0.9 across c and 0.4 along c), which is too rough to count as a value, and the plasmon gets none either.", "Up to 8 eV, the mean ε₂ of the transitions between bands has local peaks of 15 at 3.5 eV and 3.6 at 7.0 eV. It is already over 1 at 0.3 eV, the lowest energy that is looked at, so no onset is given.", "The absorption of a small sphere of it in water has no strong, clear peak between 0.5 and 5 eV, but rises to 76 μm² per μm³ by 5 eV. The sphere's plasmon needs ε₁ near −3.5 and a small ε₂.", "From 4.33 eV to 4.88 eV, ε₁ is negative for one polarisation and positive for another, and that is the widest of several such stretches. But to count as hyperbolic it has to be larger in size than ε₂ in both, and no such range is 0.05 eV wide. Within that stretch it comes nearest at 4.48 eV, where ε is −2.1 + 8.8i across c and 1.7 + 7.7i along c.", "The remaining notes are on the crystal's structure and ground state.", "The ground state's bands, in r²SCAN, touch or overlap only slightly, and that functional can close a real gap."]}, "run_times": {"this_property": ["r²SCAN single point with independent-particle optics (5 atoms, 500 k-points, 55 empty bands): 15 min on 4 vCPUs (AMD EPYC)."]}}